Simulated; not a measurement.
{"formula": "SrNi4As3", "space_group": "P4/mmm", "property": "relaxed structure and formation energy", "method": {"name": "r²SCAN", "program": "dft", "known_error": "On compounds other than oxides and halides in our tests, it missed measured formation enthalpies by 0.06 eV per atom and volumes by 1.6% on average. Its competing phases and elements may have used any of our builds. Put on one zero, their energies agreed within 0.13 meV per atom in nine of ten, but about one magnetic run in fifty ended in another state."}, "notes": ["A learned potential took the relaxation's first steps, and DFT finished it. No distortion of lower symmetry was looked for, except any that an order of spins or orbitals brings, so the crystal may be unstable against one.", "The hull is built from a list of measured and predicted phases of these elements, in the same method. Most of those were relaxed by a learned potential and then loosely by DFT, which in a few left the potential's cell as it was.", "In our tests the cohesive energies of 22 transition metals missed by 0.4 eV per atom on average, and a compound carries its elements' errors in proportion.", "The states at the Fermi level are averaged over about 0.1 eV.", "A label such as As1 counts that element's sites, in the structure's order.", "Our list of phases has no other structure of this formula, so none was compared."], "values": {"formation_energy_eV_per_atom": -0.524, "energy_above_hull_meV_per_atom": 52, "cohesive_energy_eV_per_atom": 4.15, "band_gap_eV": 0.0, "states_at_fermi_level_per_eV_per_atom": 0.66, "unenhanced_sommerfeld_coefficient_mJ_per_K2_per_mol_of_atoms": 1.55, "density_g_per_cm3": 6.84, "volume_Å3_per_atom": 16.6, "magnetic_order": "none", "dimensions_of_bonding": 3, "is_polar": false, "nearest_neighbours_Å": {"Ni–As": 2.33, "Sr–As": 3.27}, "neighbours": {"Sr": "8 As at 3.27 Å [SrAs₈ cube]", "Ni": "4 As (2 at 2.33 and 2 at 2.36 Å) and 5 Ni (1 at 2.69 and 4 at 2.75 Å) [NiAs₄ tetrahedron]", "As1": "8 Ni at 2.36 Å", "As2": "4 Ni at 2.33 Å and 4 Sr at 3.27 Å"}, "shortest_distances_of_other_pairs_Å": {"Sr–Ni": 3.62, "Sr–Sr": 3.89}, "lowest_mixture_of_other_formulas": [{"formula": "SrNi5As3", "space_group": "Cmcm", "share_of_atoms": 0.433, "formation_energy_eV_per_atom": -0.551, "structure_is_from": "the Materials Project"}, {"formula": "SrNi2As2", "space_group": "I4/mmm", "share_of_atoms": 0.385, "formation_energy_eV_per_atom": -0.729, "structure_is_from": "the Materials Project"}, {"formula": "Ni11As8", "space_group": "P4_12_12", "share_of_atoms": 0.183, "formation_energy_eV_per_atom": -0.309, "structure_is_from": "the Materials Project"}], "energy_above_that_mixture_meV_per_atom": 52}, "structure": {"cell": {"a": 3.886, "c": 8.797}, "sites": [["Sr", "1a", 0, 0, 0], ["Ni", "4i", 0, 0.5, 0.3471], ["As", "1b", 0, 0, 0.5], ["As", "2h", 0.5, 0.5, 0.2018]], "relaxed_in": "r²SCAN", "before_relaxation": {"source": "a calculated one from the Alexandria database", "space_group": "P4/mmm", "cell": {"a": 3.942, "c": 8.736}, "sites": [["Sr", "1a", 0, 0, 0], ["Ni", "4i", 0, 0.5, 0.3447], ["As", "1b", 0, 0, 0.5], ["As", "2h", 0.5, 0.5, 0.1978]]}}, "notes_on_the_results": {"notes": ["Through its 8 As, Sr shares faces with 4 Sr, edges with 4 Sr and 8 Ni, and corners with 16 Ni. Through its 4 As, Ni shares edges with 2 Sr and 5 Ni, and corners with 4 Sr and 10 Ni (Ni–As–Ni 109 to 180°).", "The formation energy is relative to fcc Sr (ferromagnetic in r²SCAN, unlike the real metal; the moments lower that metal by about 8 meV per Sr atom), ferromagnetic fcc Ni and black As (not its usual form).", "No lower state came from starting with parallel or opposed spins."]}, "run_times": {"relaxation_and_ground_state": ["The learned potential PET-OMat, first guess at the structure, which DFT may not use (8 atoms): 11 s on 4 vCPUs (AMD EPYC).", "r²SCAN single point, 10 runs: from 8 s (8 atoms, 256 k-points, light settings) to 26 s (16 atoms, 128 k-points, spin-polarised, light settings) on 4 vCPUs (AMD EPYC), summing to 2.7 min.", "r²SCAN single point (16 atoms, 128 k-points, spin-polarised, light settings): 10 s on 16 vCPUs (AMD EPYC).", "r²SCAN relaxation (8 atoms, 294 k-points, 5 steps): 16 s on 4 vCPUs (AMD EPYC).", "r²SCAN relaxation (8 atoms, 648 k-points, 4 steps): 10 s on 16 vCPUs (AMD EPYC).", "r²SCAN single point with band energies (8 atoms, 300 k-points, bands at 160 k-points): 16 s on 4 vCPUs (AMD EPYC).", "Together these used 19 vCPU-minutes."]}}